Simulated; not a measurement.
{"formula": "MnCO3", "space_group": "P2/c", "property": "infrared spectrum", "method": {"name": "r²SCAN+U (U = 1.7 eV on Mn), from the harmonic vibrations at Γ and the Born charges, with those charges from Berry phases, and with the electronic permittivity in HSE06", "program": "dft", "known_error": "In our tests of r²SCAN on 200 measured infrared and Raman lines of 41 crystals, half of the frequencies were within 1.6% and nine in ten within 7%, soft ones worst, but no intensity was compared with a measurement; none of those tests was on a magnet."}, "notes": ["In our tests HSE06's electronic permittivity was 5% below the measured one in MnO, and 7 to 25% below PBEsol+U's in four oxides.", "By symmetry, the optical modes are 6Ag + 9Bg, seen in Raman spectra alone; and 5Au + 7Bu, seen in infrared spectra alone.", "Only a few kinds of bond are examined in naming a mode's motion, so it may also stretch others.", "The magnetic order has less symmetry than the atoms, and the modes are averaged over its domains, so any splitting that it causes is left out.", "The lines are at their harmonic, transverse frequencies. Stability away from Γ wasn't calculated. Intensities are areas, averaged over directions and for a mole of the formula as it's written. A relative one has the largest as 100, and is null where symmetry forbids the line. Brackets give the direction of the field that is absorbed. Only the main shares of the kinetic energy are given.", "The remaining notes are on the crystal's structure and ground state.", "A real form can lie above another if it is made at high pressure or temperature. DFT can also misrank two forms, as r²SCAN puts rutile above anatase, and hcp Co above bcc.", "In our tests on oxides of divalent Mn or Ni, the gap in r²SCAN with a U was mostly too narrow, by up to 1.8 eV.", "r²SCAN+U can choose the wrong magnetic order, or give one to a crystal that really has none."], "caution": "Some of these results are doubtful; see the notes after them.", "values": {"infrared_active_lines": 12, "strongest_line_cm-1": 1405, "its_intensity_km_per_mol": 1685, "total_intensity_km_per_mol": 4045, "highest_polar_longitudinal_frequency_cm-1": 1609, "lines": [{"frequency_cm-1": 96, "symmetry": "Bg", "relative_intensity": null, "raman_active": true, "kinetic_energy": "Mn 66%, O 34%"}, {"frequency_cm-1": 120, "symmetry": "Bu (⊥ b)", "relative_intensity": 4, "raman_active": false, "kinetic_energy": "O 72%, Mn 24%"}, {"frequency_cm-1": 123, "symmetry": "Ag", "relative_intensity": null, "raman_active": true, "kinetic_energy": "Mn 67%, O 26%"}, {"frequency_cm-1": 139, "symmetry": "Bg", "relative_intensity": null, "raman_active": true, "kinetic_energy": "O 73%, Mn 18%"}, {"frequency_cm-1": 181, "symmetry": "Bg", "relative_intensity": null, "raman_active": true, "kinetic_energy": "Mn 61%, O 36%"}, {"frequency_cm-1": 202, "symmetry": "Bu (⊥ b)", "relative_intensity": 7, "raman_active": false, "kinetic_energy": "O 70%, Mn 27%"}, {"frequency_cm-1": 208, "symmetry": "Bg", "relative_intensity": null, "raman_active": true, "kinetic_energy": "O 81%", "motion": "turns CO₃ groups"}, {"frequency_cm-1": 212, "symmetry": "Au (∥ b)", "relative_intensity": 14, "raman_active": false, "kinetic_energy": "Mn 48%, O 47%"}, {"frequency_cm-1": 223, "symmetry": "Ag", "relative_intensity": null, "raman_active": true, "kinetic_energy": "O 66%, Mn 27%"}, {"frequency_cm-1": 272, "symmetry": "Bu (⊥ b)", "relative_intensity": 9, "raman_active": false, "kinetic_energy": "O 65%, Mn 28%", "motion": "stretches Mn–O"}, {"frequency_cm-1": 295, "symmetry": "Bg", "relative_intensity": null, "raman_active": true, "kinetic_energy": "O 62%, Mn 24%", "motion": "shifts CO₃ groups"}, {"frequency_cm-1": 306, "symmetry": "Bg", "relative_intensity": null, "raman_active": true, "kinetic_energy": "O 73%, Mn 17%", "motion": "stretches Mn–O"}, {"frequency_cm-1": 312, "symmetry": "Bu (⊥ b)", "relative_intensity": 8, "raman_active": false, "kinetic_energy": "O 69%, Mn 25%", "motion": "stretches Mn–O"}, {"frequency_cm-1": 333, "symmetry": "Ag", "relative_intensity": null, "raman_active": true, "kinetic_energy": "O 91%", "motion": "turns CO₃ groups"}, {"frequency_cm-1": 354, "symmetry": "Au (∥ b)", "relative_intensity": 3, "raman_active": false, "kinetic_energy": "O 94%", "motion": "turns CO₃ groups"}, {"frequency_cm-1": 693, "symmetry": "Bu (⊥ b)", "relative_intensity": 0, "raman_active": false, "kinetic_energy": "O 92%", "motion": "bends CO₃ groups"}, {"frequency_cm-1": 713, "symmetry": "Bg", "relative_intensity": null, "raman_active": true, "kinetic_energy": "O 91%", "motion": "bends CO₃ groups"}, {"frequency_cm-1": 716, "symmetry": "Ag", "relative_intensity": null, "raman_active": true, "kinetic_energy": "O 92%", "motion": "bends CO₃ groups"}, {"frequency_cm-1": 718, "symmetry": "Au (∥ b)", "relative_intensity": 0, "raman_active": false, "kinetic_energy": "O 91%", "motion": "bends CO₃ groups"}, {"frequency_cm-1": 842, "symmetry": "Bu (⊥ b)", "relative_intensity": 4, "raman_active": false, "kinetic_energy": "C 78%, O 22%", "motion": "bends CO₃ groups"}, {"frequency_cm-1": 850, "symmetry": "Bg", "relative_intensity": null, "raman_active": true, "kinetic_energy": "C 77%, O 23%", "motion": "bends CO₃ groups"}, {"frequency_cm-1": 1097, "symmetry": "Au (∥ b)", "relative_intensity": 0, "raman_active": false, "kinetic_energy": "O 100%", "motion": "stretches C–O symmetrically"}, {"frequency_cm-1": 1113, "symmetry": "Ag", "relative_intensity": null, "raman_active": true, "kinetic_energy": "O 100%", "motion": "stretches C–O symmetrically"}, {"frequency_cm-1": 1405, "symmetry": "Bu (⊥ b)", "relative_intensity": 100, "raman_active": false, "kinetic_energy": "C 74%, O 26%", "motion": "stretches C–O antisymmetrically"}, {"frequency_cm-1": 1430, "symmetry": "Ag", "relative_intensity": null, "raman_active": true, "kinetic_energy": "C 74%, O 26%", "motion": "stretches C–O antisymmetrically"}, {"frequency_cm-1": 1457, "symmetry": "Bg", "relative_intensity": null, "raman_active": true, "kinetic_energy": "C 71%, O 28%", "motion": "stretches C–O antisymmetrically"}, {"frequency_cm-1": 1457, "symmetry": "Au (∥ b)", "relative_intensity": 90, "raman_active": false, "kinetic_energy": "C 74%, O 26%", "motion": "stretches C–O antisymmetrically"}]}, "structure": {"cell": {"a": 3.81, "b": 4.796, "c": 6.105, "beta": 106.09}, "sites": [["Mn", "2e", 0, 0.1864, 0.25], ["C", "2f", 0.5, 0.6859, 0.25], ["O", "2f", 0.5, 0.4174, 0.25], ["O", "4g", 0.2365, 0.1789, 0.6158]], "relaxed_in": "r²SCAN+U (U = 1.7 eV on Mn)", "starting_structure": "a calculated one from the Materials Project"}, "ground_state": {"method": "r²SCAN+U", "program": "dft", "energy_above_hull_meV_per_atom": 35, "magnetic_order": "antiferromagnetic"}, "notes_on_the_results": {"notes": ["Those differ slightly, which adds to the error of any difference between the runs, and can by itself fail a check.", "The second strongest line, at 1457 cm⁻¹, is 90% as strong as the strongest, so a small error could make them change places.", "The Born charges, as means over directions and each element's atoms, are 2.51 for Mn, 2.37 for C and −1.63 for O. A line's dipole needn't follow from the mean Born charges, since their principal values run from 0.29 to 3.46 for C and from −2.80 to −0.80 for O.", "The remaining notes are on the crystal's structure and ground state.", "The crystal's relaxation began in space group P-1 with 10 atoms in the primitive cell, and ended within 0.03 Å of the higher symmetry of space group P2/c.", "The crystal lies 35 meV per atom above another structure of this formula, a measured one (COD 2101387) in space group R-3c."]}, "run_times": {"this_property": ["r²SCAN+U finite-difference Γ-point phonons with their ground state (20 atoms, 48 k-points, spin-polarised): 16 min on 16 vCPUs (AMD EPYC).", "r²SCAN+U single point with Berry-phase polarisation (20 atoms, 60 k-points, spin-polarised): 40 s on 16 vCPUs (AMD EPYC).", "r²SCAN+U single point with Berry-phase polarisation, 30 runs (20 atoms, 60 k-points, spin-polarised): 9 to 19 s each on 16 vCPUs (AMD EPYC), summing to 6.7 min.", "HSE06 single point (20 atoms, 18 k-points, spin-polarised): 19 s on 16 vCPUs (AMD EPYC).", "HSE06 DFPT permittivity and Born charges with their ground state (20 atoms, 18 k-points, spin-polarised): 8.0 min on 16 vCPUs (AMD EPYC).", "Together these used 8.5 vCPU-hours."]}}